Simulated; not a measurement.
{"material": "amorphous SiO₂/largely crystalline HfO₂ with an oxide layer of 50% Ca and 50% Dy", "family": "dipole layers between amorphous silica and largely crystalline hafnia", "design": {"dopant": "Ca", "codopant": "Dy", "share": 50}, "added_cations_1e14_per_cm2": {"Ca": 3.63, "Dy": 3.63}, "method": "Learned potentials made this structure. NEP89 quenched the two films, and PET-MAD relaxed them, and then, with every mass set to 25 u, melted the middle of the stack at 5000 K, held it at 3200 K for 4.5 ps, cooled it to 1400 K in 9 ps and then to 100 K, and relaxed it. r²SCAN in our DFT code at 500 eV (PAW, Γ point, dipole correction) then relaxed it for up to 12 steps, towards 0.12 eV/Å. Atoms tagged 0 stayed where the potentials put them, and those tagged 2 moved as one body. The undoped stacks' and crystalline oxides' values were calculated beforehand in our DFT code, with the same PAW files. A threshold shift is the vacuum step of a blank, which is the same stack with a layer of HfO₂, less this stack's. The learned potential is poor for open 4f shells, so it melted Y in place of Dy, and only the DFT relaxation tells the two apart. There Dy is trivalent, with its 4f electrons held in the core, so their levels are left out of the gap.", "check_against_measurements": "This method missed its check: for six elements, differences between mean shifts were 0.32 V off, where 0.25 was allowed and predicting no change gives 0.44. That supports a large change's direction, and not its size. The other quantities are unchecked. No measured shift was compared for Ca. Measured with Dy alone, in other stacks: about −0.25 V from a 1 nm cap, of which an unknown share reached the interface (Van Elshocht et al., Journal of Vacuum Science and Technology B 27, 209, 2009).", "limits": "There is no silicon channel, gate metal or fixed charge, and the layer was put at the interface by hand. The potentials have no explicit long-range electrostatics. PET-MAD's energies favour large dipoles more than r²SCAN's do, so it probably exaggerates differences between layers. The slab's free faces can set its gap. The melt's height is fixed by an assumed volume for each oxide, which the added thickness mostly repeats.", "note": "This is one small glass. Its step scatters from glass to glass by 0.6 to 1.2 V, depending on the layer, so only the mean of many is a prediction. A state's shares are as our DFT code divides it among the atoms, and another division would give other shares.", "caution": "Some of these results are doubtful; see the notes after them.", "zero_of_the_shifts": "The blank only adds HfO₂ to HfO₂, which should shift nothing, yet its vacuum step lies 0.26 ± 0.05 V from that of the stack with no layer, for an unknown cause. So the zero of these shifts is unsure by about that much, and those from the blank were mostly more negative than the measured ones.", "threshold_shift_of_all_cells_V": {"mean": -0.68, "standard_error": 0.082, "cells": 128, "mean_from_the_stack_with_no_layer": -0.415}, "r2SCAN": {"vacuum_step_hafnia_less_silica_eV": 0.004, "slab_gap_eV": 4.03, "highest_filled_state_shares": {"O": 0.95, "Si": 0.0, "Hf": 0.05, "Ca": 0.0, "Dy": 0.0}, "lowest_empty_state_shares": {"O": 0.7, "Si": 0.18, "Hf": 0.03, "Ca": 0.05, "Dy": 0.04}, "threshold_shift_V": -1.63, "largest_force_left_eV_per_angstrom": 0.211, "dopants": {"Ca": {"effective_coordination_number": 4.9, "oxygen_bond_angstrom": 2.37, "share_of_its_oxygens_on_Si": 0.67, "share_of_its_oxygens_on_Hf": 0.39}, "Dy": {"effective_coordination_number": 5.67, "oxygen_bond_angstrom": 2.277, "share_of_its_oxygens_on_Si": 0.48, "share_of_its_oxygens_on_Hf": 0.52}}, "Si_O_Si_bridges": 42, "oxygens_on_one_Si": 12, "O_O_bonds": 0}, "structure_from_the_learned_potentials": {"cell_angstrom": [10.5, 10.5, 29.0], "elements": "O Si O O O O O O O O O O O Si Si Si O O Si Si O O O O Si Si O Si Si O Si O Si O O O O Si O Si Si O O O Si O O O O O Si O O O O O O O Si O Si O Si O O Si Si Si Si O O O O Hf O O O Hf O O O Hf O O Hf O O Hf Hf O O Hf O O O O Hf O O O O Hf Hf O Hf O Hf Hf O Hf O O O Hf O O Hf O O Hf O O O Hf Hf O Hf O O O O Hf Hf O O Hf O O O O O Hf O O Ca Ca Ca O O Ca O O O O Dy Dy O O O O Dy Dy", "tags": "100110001110111100110010000011100110110001111101011010011110000111001100121121222111221122211111122121222221211212221121221121112212211221112221111111111111111111", "positions_angstrom": [[8.945, 9.434, 14.245], [8.002, 7.991, 6.109], [7.133, 3.147, 7.48], [8.06, 6.454, 9.554], [3.438, 7.827, 10.029], [8.863, 3.274, 5.572], [6.727, 7.056, 5.722], [1.797, 2.548, 8.559], [1.28, 4.416, 14.611], [2.297, 1.462, 17.983], [6.788, 9.839, 15.498], [3.029, 1.208, 6.645], [9.917, 0.475, 11.746], [5.523, 10.21, 12.185], [10.276, 3.864, 14.502], [7.388, 8.913, 14.321], [7.755, 9.486, 5.447], [6.931, 1.698, 5.223], [4.911, 4.674, 11.449], [2.855, 0.793, 13.51], [6.109, 5.636, 7.855], [7.339, 0.576, 7.583], [0.185, 2.678, 10.625], [2.779, 5.827, 8.461], [5.842, 5.8, 6.268], [6.678, 1.872, 8.35], [9.803, 2.257, 8.028], [6.895, 0.259, 6.025], [4.608, 8.829, 9.485], [1.317, 6.438, 10.697], [0.859, 7.47, 11.898], [10.271, 7.116, 8.24], [10.006, 3.238, 6.709], [1.979, 10.201, 14.322], [5.123, 3.121, 11.027], [5.298, 10.439, 6.027], [5.965, 5.595, 10.595], [6.596, 2.457, 11.339], [10.113, 4.796, 7.155], [2.876, 5.554, 6.861], [8.895, 7.682, 8.898], [7.157, 1.97, 9.871], [10.202, 2.823, 13.161], [6.33, 1.1, 12.224], [10.346, 9.882, 10.583], [1.864, 1.463, 12.373], [8.03, 8.326, 7.694], [7.587, 7.317, 14.572], [1.516, 6.285, 6.276], [4.071, 10.298, 12.952], [0.304, 1.817, 12.051], [4.183, 9.732, 8.192], [7.55, 3.515, 12.038], [0.881, 2.665, 6.06], [4.234, 6.1, 6.137], [9.214, 8.893, 9.95], [9.834, 7.041, 12.228], [5.149, 9.791, 10.668], [2.773, 6.332, 9.99], [3.01, 3.944, 6.667], [10.464, 6.344, 6.816], [6.355, 4.455, 5.453], [4.367, 0.51, 7.23], [1.62, 7.411, 13.325], [0.464, 0.341, 9.408], [6.433, 6.353, 9.268], [2.219, 2.569, 6.979], [7.271, 3.165, 5.867], [0.421, 1.944, 9.164], [3.477, 5.211, 10.916], [9.401, 7.14, 5.81], [5.075, 1.674, 8.133], [5.71, 9.91, 18.119], [9.119, 10.057, 23.349], [2.962, 6.817, 17.751], [8.865, 4.252, 18.682], [5.619, 8.594, 21.956], [9.037, 5.95, 19.603], [2.119, 0.816, 21.769], [2.12, 3.342, 21.957], [7.37, 0.851, 23.725], [7.235, 8.486, 18.532], [4.227, 4.901, 19.108], [5.625, 7.413, 17.876], [7.368, 7.475, 22.245], [3.868, 6.101, 23.717], [7.306, 2.025, 20.055], [3.49, 3.112, 18.493], [2.12, 10.059, 23.35], [3.87, 8.909, 23.777], [9.117, 0.811, 21.766], [5.586, 0.735, 19.7], [7.316, 9.916, 20.004], [0.529, 8.449, 16.254], [0.102, 9.783, 19.824], [7.507, 7.186, 20.081], [7.229, 3.086, 17.826], [3.87, 0.851, 23.72], [2.12, 8.592, 21.958], [6.362, 9.073, 12.998], [5.62, 6.068, 21.764], [2.519, 5.977, 19.525], [3.869, 2.226, 22.25], [9.119, 3.337, 21.961], [5.619, 4.81, 23.346], [7.366, 3.661, 23.776], [3.868, 7.477, 22.247], [3.974, 8.638, 18.326], [7.368, 8.909, 23.772], [1.73, 10.098, 16.304], [3.828, 10.087, 19.788], [0.371, 3.658, 23.776], [4.39, 6.154, 15.267], [5.62, 10.06, 23.349], [9.121, 8.588, 21.958], [0.367, 6.099, 23.726], [8.966, 0.595, 19.672], [3.698, 7.489, 20.118], [9.123, 6.061, 21.765], [1.928, 0.393, 19.715], [2.114, 6.065, 21.767], [3.87, 3.66, 23.775], [6.559, 4.786, 16.928], [10.493, 8.442, 18.249], [0.369, 7.472, 22.251], [0.422, 6.874, 19.693], [4.765, 5.701, 17.163], [1.727, 4.184, 18.763], [0.37, 8.908, 23.777], [7.369, 6.102, 23.717], [5.403, 2.157, 18.177], [2.119, 4.809, 23.349], [7.368, 2.224, 22.251], [1.924, 9.298, 18.283], [3.814, 2.047, 20.19], [0.37, 2.223, 22.25], [5.619, 3.343, 21.955], [8.851, 9.662, 17.904], [9.27, 5.098, 14.102], [0.321, 1.834, 19.992], [5.622, 0.817, 21.768], [9.119, 4.808, 23.349], [0.367, 0.849, 23.721], [3.82, 3.863, 16.634], [6.895, 5.166, 14.553], [5.215, 0.802, 16.131], [3.564, 8.123, 14.362], [9.754, 3.105, 15.807], [3.551, 1.908, 14.438], [9.237, 4.85, 11.674], [8.79, 1.714, 17.994], [0.285, 0.847, 16.558], [5.833, 7.839, 9.135], [0.988, 8.963, 11.242], [9.91, 7.367, 14.441], [3.388, 4.191, 14.545], [5.005, 4.81, 13.042], [7.074, 2.15, 16.084], [8.91, 7.14, 17.972], [3.696, 9.436, 16.344], [8.702, 0.703, 15.919], [0.22, 2.803, 17.827]]}, "structure_after_r2SCAN": {"cell_angstrom": [10.5, 10.5, 29.0], "elements": "O Si O O O O O O O O O O O Si Si Si O O Si Si O O O O Si Si O Si Si O Si O Si O O O O Si O Si Si O O O Si O O O O O Si O O O O O O O Si O Si O Si O O Si Si Si Si O O O O Hf O O O Hf O O O Hf O O Hf O O Hf Hf O O Hf O O O O Hf O O O O Hf Hf O Hf O Hf Hf O Hf O O O Hf O O Hf O O Hf O O O Hf Hf O Hf O O O O Hf Hf O O Hf O O O O O Hf O O Ca Ca Ca O O Ca O O O O Dy Dy O O O O Dy Dy", "tags": "100110001110111100110010000011100110110001111101011010011110000111001100121121222111221122211111122121222221211212221121221121112212211221112221111111111111111111", "positions_angstrom": [[8.39, 9.334, 14.027], [8.002, 7.991, 6.109], [7.133, 3.147, 7.48], [8.035, 6.452, 9.521], [3.342, 7.857, 9.997], [8.863, 3.274, 5.572], [6.727, 7.056, 5.722], [1.797, 2.548, 8.559], [0.902, 4.175, 14.664], [1.658, 1.41, 17.588], [6.328, 9.453, 15.533], [3.029, 1.208, 6.645], [9.777, 0.439, 11.662], [5.234, 10.175, 12.15], [9.879, 3.863, 14.326], [6.919, 8.65, 14.247], [7.755, 9.486, 5.447], [6.931, 1.698, 5.223], [4.887, 4.613, 11.438], [2.532, 0.793, 13.348], [6.109, 5.636, 7.855], [7.339, 0.576, 7.583], [0.002, 2.708, 10.565], [2.779, 5.827, 8.461], [5.842, 5.8, 6.268], [6.678, 1.872, 8.35], [9.803, 2.257, 8.028], [6.895, 0.259, 6.025], [4.542, 8.812, 9.471], [1.254, 6.39, 10.635], [0.663, 7.429, 11.765], [10.271, 7.116, 8.24], [10.006, 3.238, 6.709], [1.554, 10.225, 14.05], [5.012, 3.069, 10.934], [5.298, 10.439, 6.027], [6.04, 5.478, 10.598], [6.444, 2.363, 11.347], [10.113, 4.796, 7.155], [2.876, 5.554, 6.861], [8.895, 7.682, 8.898], [7.105, 1.936, 9.891], [9.87, 2.681, 13.136], [6.126, 1.019, 12.238], [10.309, 9.89, 10.527], [1.662, 1.587, 12.207], [8.03, 8.326, 7.694], [7.243, 7.073, 14.373], [1.516, 6.285, 6.276], [3.733, 10.322, 12.76], [0.066, 1.833, 11.982], [4.183, 9.732, 8.192], [7.349, 3.416, 12.11], [0.881, 2.665, 6.06], [4.234, 6.1, 6.137], [9.165, 8.942, 9.873], [9.593, 7.121, 11.923], [5.053, 9.824, 10.598], [2.727, 6.346, 9.98], [3.01, 3.944, 6.667], [10.464, 6.344, 6.816], [6.355, 4.455, 5.453], [4.367, 0.51, 7.23], [1.275, 7.299, 13.242], [0.488, 0.359, 9.397], [6.404, 6.328, 9.28], [2.219, 2.569, 6.979], [7.271, 3.165, 5.867], [0.411, 1.959, 9.165], [3.507, 5.286, 10.909], [9.401, 7.14, 5.81], [5.075, 1.674, 8.133], [5.059, 9.858, 17.826], [8.457, 10.029, 23.004], [2.323, 6.778, 17.446], [8.241, 4.207, 18.418], [4.957, 8.566, 21.611], [8.397, 5.947, 19.252], [1.457, 0.789, 21.424], [1.458, 3.314, 21.613], [6.708, 0.823, 23.38], [6.64, 8.483, 18.109], [3.602, 4.839, 18.803], [5.012, 7.387, 17.546], [6.706, 7.447, 21.901], [3.205, 6.074, 23.372], [6.68, 1.999, 19.69], [2.88, 3.07, 18.143], [1.458, 10.031, 23.006], [3.208, 8.881, 23.432], [8.455, 0.783, 21.421], [4.961, 0.669, 19.377], [6.718, 9.89, 19.617], [-0.039, 8.583, 15.95], [-0.492, 9.746, 19.524], [6.875, 7.189, 19.689], [6.65, 2.994, 17.569], [3.207, 0.823, 23.376], [1.457, 8.564, 21.613], [5.859, 8.933, 12.983], [4.958, 6.04, 21.419], [1.878, 5.915, 19.201], [3.207, 2.198, 21.905], [8.457, 3.309, 21.616], [4.957, 4.783, 23.001], [6.704, 3.633, 23.431], [3.206, 7.45, 21.902], [3.339, 8.584, 18.041], [6.706, 8.881, 23.428], [1.169, 10.256, 16.036], [3.201, 10.034, 19.498], [-0.292, 3.63, 23.431], [3.742, 6.116, 15.039], [4.958, 10.032, 23.004], [8.459, 8.56, 21.613], [-0.296, 6.071, 23.381], [8.386, 0.559, 19.348], [3.051, 7.434, 19.791], [8.46, 6.033, 21.42], [1.329, 0.393, 19.398], [1.451, 6.038, 21.422], [3.208, 3.633, 23.43], [6.003, 4.699, 16.702], [9.932, 8.417, 17.94], [-0.293, 7.444, 21.906], [-0.2, 6.836, 19.365], [4.214, 5.653, 16.895], [1.124, 4.139, 18.407], [-0.292, 8.88, 23.432], [6.706, 6.074, 23.372], [4.793, 2.076, 17.86], [1.457, 4.782, 23.004], [6.706, 2.196, 21.906], [1.318, 9.326, 17.963], [3.117, 1.983, 19.83], [-0.292, 2.195, 21.905], [4.957, 3.315, 21.61], [8.331, 9.668, 17.578], [9.117, 5.159, 13.688], [-0.302, 1.817, 19.637], [4.96, 0.789, 21.424], [8.457, 4.781, 23.004], [-0.295, 0.821, 23.376], [3.356, 3.799, 16.339], [6.864, 4.656, 14.49], [4.708, 0.681, 15.894], [3.132, 8.106, 14.243], [8.964, 3.458, 15.58], [3.236, 1.841, 14.331], [8.784, 4.992, 11.461], [8.245, 1.674, 17.663], [-0.274, 1.074, 15.942], [5.765, 7.791, 9.191], [0.93, 8.931, 11.159], [9.53, 7.386, 14.184], [3.01, 4.148, 14.296], [4.911, 4.662, 13.025], [6.531, 2.04, 15.778], [8.338, 7.124, 17.606], [3.1, 9.453, 16.086], [8.147, 0.54, 15.682], [-0.404, 2.851, 17.451]]}, "notes_on_the_results": {"known_limit": "Where our DFT code holds a lanthanide's 4f shell in the core, it uses pslibrary's PAW files with an added f projector. That projector was set by agreement with VASP, so a repeat in VASP isn't wholly independent. "}, "run_times": ["melt and quench of 2 cells with the learned potential PET-MAD, 64 runs (162 atoms): 2,986 to 5,353 s each on 4 vCPUs (AMD EPYC, Intel Xeon).", "r²SCAN relaxation in our DFT code, 128 runs (162 atoms): 137 to 1,012 s each on 16 vCPUs (AMD EPYC, Intel Xeon).", "HSE06 single point in our DFT code, 4 runs (162 atoms): 480 to 729 s each on 16 vCPUs (AMD EPYC)."]}